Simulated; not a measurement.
{"formula": "ScMgZr4", "space_group": "P2_1/m", "property": "Bader charges", "method": {"name": "r²SCAN, with Bader's analysis of the density", "program": "our DFT code", "known_error": "In our tests on over 100 crystals, our DFT code's and VASP's mean charges of an element differed by 0.01 e in the median, and by about 0.3 e at most, in perchlorates, where our DFT code's match a calculation with all the electrons."}, "notes": ["Sites are numbered by element in the order of the structure's list, and are given only where an element's atoms differ by 0.05 e or more.", "A Bader charge is not an oxidation state: in a salt it's usually smaller, and in an alloy it also counts how the atoms share the space.", "Our own script averages the atoms' charges, and gives any maximum of the density on a bond between two like atoms of a non-metal or metalloid to those atoms.", "Electrons between the atoms, as in an electride, count as an atom's unless the density has a maximum there."], "caution": "The crystal's structure or ground state is in some doubt; see the notes after the results.", "values": {"mean_charges_e": {"Sc": 1.13, "Mg": 1.15, "Zr": -0.57}, "charges_of_unlike_sites_e": {"Zr1": -0.85, "Zr2": -0.65, "Zr3": -0.38}, "mean_basin_volumes_Å3": {"Sc": 14.3, "Mg": 9.6, "Zr": 29.0}}, "structure": {"cell": {"a": 5.591, "b": 6.393, "c": 7.828, "beta": 91.3}, "sites": [["Sc", "2e", 0.1617, 0.25, 0.3324], ["Mg", "2a", 0, 0, 0], ["Zr", "2e", 0.5041, 0.25, 0.9991], ["Zr", "2e", 0.8367, 0.25, 0.6631], ["Zr", "4f", 0.3469, 0.5008, 0.6583]], "relaxed_in": "r²SCAN", "starting_structure": "a calculated one from the Alexandria database"}, "ground_state": {"method": "r²SCAN", "program": "our DFT code", "energy_above_hull_meV_per_atom": 108, "magnetic_order": "antiferromagnetic"}, "notes_on_the_results": {"notes": ["The remaining notes are on the crystal's structure and ground state.", "DFT often gives a metal weak moments that the real one lacks, so this one's may not be real."]}, "run_times": {"this_property": ["Our DFT code, r²SCAN single point with Bader charges (24 atoms, 168 k-points, spin-polarised): 7.6 min on 16 vCPUs (AMD EPYC)."]}}